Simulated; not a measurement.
{"formula": "CaPd3Sn2", "space_group": "C2/m", "property": "electric field gradients and quadrupole couplings", "method": {"name": "r²SCAN", "program": "our DFT code", "known_error": "In our tests on 74 crystals, 83 quadrupole couplings of various elements lay typically 10% from the measured ones, and within 25% four times in five, though small ones can be far off."}, "notes": ["The gradients are for atoms at rest. Vzz is the tensor's principal value of largest size. A coupling is the size of eQVzz/h, for the isotope's tabulated quadrupole moment Q (Stone, IAEA, INDC(NDS)-0833, 2021). A site's number counts its element's sites in the structure's order.", "Spin–orbit coupling is left out, which can move the gradients at and beside Sn. In our tests it moved some heavy elements' by next to nothing, and Bi's in Bi₂Se₃ by over half."], "caution": "Some of these results are doubtful; see the notes after them.", "structure": {"cell": {"a": 17.726, "b": 4.237, "c": 10.22, "beta": 106.05}, "sites": [["Ca", "2a", 0, 0, 0], ["Ca", "4i", 0.1666, 0, 0.7122], ["Pd", "2d", 0, 0.5, 0.5], ["Pd", "4i", 0.0426, 0, 0.3279], ["Pd", "4i", 0.2144, 0, 0.3971], ["Pd", "4i", 0.3178, 0, 0.0367], ["Pd", "4i", 0.3897, 0, 0.8113], ["Sn", "4i", 0.191, 0, 0.1282], ["Sn", "4i", 0.3615, 0, 0.5426], ["Sn", "4i", 0.457, 0, 0.2202]], "relaxed_in": "r²SCAN", "starting_structure": "a calculated one from the Alexandria database"}, "values": {"sites": {"Ca1": {"Vzz_1e21_V_per_m2": -2.84, "asymmetry": 0.73, "Vzz_axis": "at 46° to its shortest bond (to Pd)", "isotope": "43Ca", "quadrupole_coupling_size_MHz": 2.8, "highest_NQR_line_MHz": 0.566}, "Ca2": {"Vzz_1e21_V_per_m2": 0.91, "asymmetry": 0.32, "Vzz_axis": "at 63° to its shortest bond (to Sn)", "isotope": "43Ca", "quadrupole_coupling_size_MHz": 0.893, "highest_NQR_line_MHz": 0.189}, "Pd1": {"Vzz_1e21_V_per_m2": 1.75, "asymmetry": 0.79, "isotope": "105Pd", "quadrupole_coupling_size_MHz": 27.9, "highest_NQR_line_MHz": 7.62}, "Pd2": {"Vzz_1e21_V_per_m2": -3.9, "asymmetry": 0.34, "isotope": "105Pd", "quadrupole_coupling_size_MHz": 62.2, "highest_NQR_line_MHz": 18.3}, "Pd3": {"Vzz_1e21_V_per_m2": -3.22, "asymmetry": 0.1, "isotope": "105Pd", "quadrupole_coupling_size_MHz": 51.3, "highest_NQR_line_MHz": 15.4}, "Pd4": {"Vzz_1e21_V_per_m2": 3.4, "asymmetry": 0.82, "isotope": "105Pd", "quadrupole_coupling_size_MHz": 54.2, "highest_NQR_line_MHz": 14.8}, "Pd5": {"Vzz_1e21_V_per_m2": -4.62, "asymmetry": 0.51, "isotope": "105Pd", "quadrupole_coupling_size_MHz": 73.7, "highest_NQR_line_MHz": 21.1}, "Sn1": {"Vzz_1e21_V_per_m2": 5.91, "asymmetry": 0.42}, "Sn2": {"Vzz_1e21_V_per_m2": -4.26, "asymmetry": 0.73}, "Sn3": {"Vzz_1e21_V_per_m2": 7.38, "asymmetry": 0.63}}}, "ground_state": {"method": "r²SCAN", "program": "our DFT code", "energy_above_hull_meV_per_atom": 36, "magnetic_order": "none"}, "notes_on_the_results": {"notes": ["The gradient at Pd1, Pd2, Pd3, Pd4 and Pd5 is what is left of large parts that cancel. In our repeats of gradients over 0.3 × 10²¹ V/m² that passed our other checks, our DFT code's and VASP's sizes differed by over a quarter at 3 of 36 sites of Pd and 12 of 55 of Pt.", "At Pd1, Pd2, Pd3, Pd4, Pd5, Sn1, Sn2 and Sn3, a coarser mesh of k-points may change the gradient by up to a quarter, or by 0.04 × 10²¹ V/m² where it is small.", "Where the asymmetry is near 1, Vzz's sign and axis say little.", "The remaining notes are on the crystal's structure and ground state.", "The crystal lies 36 meV per atom above another structure of this formula, one built by analogy with a form of CePd₃Sn₂, in space group Pnma."]}, "run_times": {"this_property": ["Our DFT code, r²SCAN single point with electric field gradients, 2 runs (18 atoms): 46 s (288 k-points) and 53 s (540 k-points) on 16 vCPUs (Intel Xeon)."]}}